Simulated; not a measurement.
{"formula": "NiZr2Se4", "space_group": "C2/m", "property": "orbital make-up of the electronic states", "method": {"name": "r²SCAN, with Löwdin's projections of the states", "program": "our DFT code", "known_error": "In our tests on 61 crystals, our DFT code and VASP agreed within 0.05 eV on a centre and 1 point on a share nine times in ten, but another choice of orbitals often changes a share by 10 to 60% of itself, and typically moves a centre by 0.1 eV, or by 0.3 for an early metal's d and 0.7 for a metal's p."}, "notes": ["Our DFT code projects the states on free atoms' orbitals, made orthogonal by Löwdin's method, and our own script averages over energy, so counts and shares are approximate.", "A shell's centre is the mean energy of the middle 80% of its filled states, over all its element's atoms, and its marks are the means around their 10% and 90% points. Its count includes its share of the bonds, so a formally empty shell has one too.", "Energies are from the Fermi level, and states are counted down to −12 eV, or −17 for Zr 4d and Se 4p. A shell may have gaps between its marks, so its centre is a mean and needn't be a level. Weight in a distant band can pull a mark far out, and the centre too.", "Densities of states are of both spins, and are converged to about 5%, except beside narrow peaks and in dips. Those at the Fermi level are averaged over about 0.1 eV, so beside a steep edge they take in its tail.", "The rest of the states lies in shells that aren't named, such as most elements' outer s, or in no orbital, as between the atoms. Most metals' empty p shells aren't projected on, so their neighbours' counts and shares take in part of that weight.", "These states are calculated without spin–orbit coupling, which would split Se 4p.", "The remaining notes are on the crystal's structure and ground state.", "Without a U, r²SCAN can turn an insulating sulfide or selenide with moments into a metal, as r²SCAN did GaV₄S₈ in our tests, though most such metals had no gap in HSE06 either.", "r²SCAN can give a metal moments that are too large, or that the real one lacks, and can choose the wrong order."], "caution": "The crystal's structure or ground state is in some doubt; see the notes after the results.", "values": {"filled_shells": {"Ni 3d": {"electrons_per_atom": 8.8, "centre_eV": -2.02, "lower_mark_eV": -4.1, "upper_mark_eV": -0.8}, "Zr 4d": {"electrons_per_atom": 2.9, "centre_eV": null, "lower_mark_eV": null, "upper_mark_eV": -0.5}, "Se 4p": {"electrons_per_atom": 4.5, "centre_eV": -4.04, "lower_mark_eV": -5.9, "upper_mark_eV": -2.0}}, "states_at_the_fermi_level_per_eV_per_atom": 0.27, "mean_states_per_eV_per_atom_in_ranges_from_the_fermi_level": {"−1.5 to 0 eV": 0.49, "−0.3 to 0 eV": 0.5, "0 to 0.3 eV": 0.37, "0 to 1.5 eV": 0.56}, "shares_at_the_fermi_level_percent": {"Zr 4d": 40, "Ni 3d": 38, "Se 4p": 17, "the rest": 5}, "states_at_the_fermi_level_per_eV_per_atom_of_its_element": {"Ni 3d": 0.73, "Zr 4d": 0.38, "Se 4p": 0.081}}, "structure": {"cell": {"a": 13.798, "b": 3.725, "c": 6.448, "beta": 117.74}, "sites": [["Ni", "2a", 0, 0, 0], ["Zr", "4i", 0.2545, 0, 0.2494], ["Se", "4i", 0.1144, 0, 0.7871], ["Se", "4i", 0.3838, 0, 0.7197]], "relaxed_in": "r²SCAN", "starting_structure": "a calculated one from the Materials Project"}, "ground_state": {"method": "r²SCAN", "program": "our DFT code", "energy_above_hull_meV_per_atom": 99, "magnetic_order": "antiferromagnetic"}, "notes_on_the_results": {"notes": ["Part of Zr 4d lies far down, among the s bands, which pull its lower mark down to −9.4 eV, and can pull its centre too, which comes out at −3.51 eV, so neither is given as a value.", "Within 1.5 eV of the Fermi level the density of states, per eV and atom and averaged over about 0.1 eV, is highest (1.42) at the lower end of that range. Within 1.5 eV of the Fermi level it is lowest (0.067) at −0.75 eV.", "The remaining notes are on the crystal's structure and ground state.", "Another structure of this formula, one built by analogy with a form of NiZr₂S₄, in space group Cm, lies 72 meV per atom below the crystal."]}, "run_times": {"this_property": ["Our DFT code, r²SCAN single point with density of states (14 atoms, 10×10×10 k-mesh, 18×18×18 k-mesh for the density of states, spin-polarised): 12 min on 16 vCPUs (Intel Xeon)."]}}